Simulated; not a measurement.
{"formula": "SrScAu2Ga2", "space_group": "P-3m1", "property": "relaxed structure and formation energy", "method": {"name": "r²SCAN", "program": "our DFT code", "known_error": "On alloys and other crystals with few anions or none in our tests, it missed measured formation enthalpies by 0.05 eV per atom and volumes by 1.5% on average. Its competing phases and elements may have used any of our builds. Put on one zero, their energies agreed within 0.13 meV per atom in nine of ten, but about one magnetic run in fifty ended in another state."}, "notes": ["A learned potential took the relaxation's first steps, and DFT finished it. No distortion of lower symmetry was looked for, except any that an order of spins or orbitals brings, so the crystal may be unstable against one.", "The values with spin–orbit coupling rest on a further run, with no atom moved. All the others leave it out. In our tests on six compounds, our DFT code and VASP differed by 0.01 eV per atom on average in the coupling's effect on the formation energy.", "The hull is built from a list of measured and predicted phases of these elements, in the same method. Most of those were relaxed by a learned potential and then loosely by DFT, which in a few left the potential's cell as it was.", "In our tests the cohesive energies of 22 transition metals missed by 0.4 eV per atom on average, and a compound carries its elements' errors in proportion.", "The states at the Fermi level are averaged over about 0.1 eV.", "Our list of phases has no other structure of this formula, so none was compared."], "structure": {"cell": {"a": 4.494, "c": 7.421}, "sites": [["Sr", "1a", 0, 0, 0], ["Sc", "1b", 0, 0, 0.5], ["Au", "2d", "1/3", "2/3", 0.3091], ["Ga", "2d", "1/3", "2/3", 0.6944]], "relaxed_in": "r²SCAN", "before_relaxation": {"source": "a calculated one from the Alexandria database", "space_group": "P-3m1", "cell": {"a": 4.538, "c": 7.431}, "sites": [["Sr", "1a", 0, 0, 0], ["Sc", "1b", 0, 0, 0.5], ["Au", "2d", "1/3", "2/3", 0.3077], ["Ga", "2d", "1/3", "2/3", 0.6953]]}}, "values": {"formation_energy_eV_per_atom": -0.809, "energy_above_hull_meV_per_atom": 0, "cohesive_energy_eV_per_atom": 3.87, "band_gap_eV": 0.0, "states_at_fermi_level_per_eV_per_atom": 0.43, "unenhanced_sommerfeld_coefficient_mJ_per_K2_per_mol_of_atoms": 1.01, "density_g_per_cm3": 8.52, "volume_Å3_per_atom": 21.63, "magnetic_order": "none", "formation_energy_with_spin_orbit_eV_per_atom": -0.835, "band_gap_with_spin_orbit_eV": 0.0, "states_at_fermi_level_with_spin_orbit_per_eV_per_atom": 0.43, "dimensions_of_bonding": 3, "is_polar": false, "nearest_neighbours_Å": {"Au–Ga": 2.59, "Sc–Au": 2.96, "Sr–Ga": 3.45}, "neighbours": {"Sr": "6 Ga at 3.45 Å, 6 Au at 3.46 Å and 2 Sc at 3.71 Å", "Sc": "6 Au at 2.96 Å, 6 Ga at 2.97 Å and 2 Sr at 3.71 Å", "Au": "4 Ga (3 at 2.59 and 1 at 2.86 Å), 3 Sc at 2.96 Å and 3 Sr at 3.46 Å", "Ga": "4 Au (3 at 2.59 and 1 at 2.86 Å), 3 Sc at 2.97 Å and 3 Sr at 3.45 Å"}, "shortest_distances_of_other_pairs_Å": {"Au–Au": 3.84, "Ga–Ga": 3.88}, "lowest_mixture_of_other_formulas": [{"formula": "ScAuGa", "space_group": "Imm2", "share_of_atoms": 0.5, "formation_energy_eV_per_atom": -0.805, "structure_is_by_analogy": true}, {"formula": "SrAuGa", "space_group": "Imm2", "share_of_atoms": 0.5, "formation_energy_eV_per_atom": -0.726, "structure_is_from": "OQMD"}], "energy_above_that_mixture_meV_per_atom": -43}, "notes_on_the_results": {"notes": ["The formation energy is relative to fcc Sr (ferromagnetic in r²SCAN, unlike the real metal; the moments lower that metal by about 8 meV per Sr atom), hcp Sc (ferromagnetic in r²SCAN, unlike the real metal; the moments lower that metal by about 40 meV per Sc atom), fcc Au and α-Ga.", "The relaxed crystal is itself among the listed phases, one from Alexandria.", "No lower state came from starting with parallel or opposed spins."]}, "run_times": {"relaxation_and_ground_state": ["The learned potential PET-MAD, first guess at the structure, which DFT may not use (6 atoms): 19 s on 4 vCPUs (Intel Xeon).", "Our DFT code, r²SCAN single point, 7 runs: from 8 s (6 atoms, 75 k-points, spin-polarised) to 16 s (12 atoms, 144 k-points, spin-polarised, light settings) on 4 vCPUs (AMD EPYC), summing to 77 s.", "Our DFT code, r²SCAN single point, 2 runs (12 atoms, 144 k-points, spin-polarised, light settings): 12 to 14 s each on 16 vCPUs (AMD EPYC).", "Our DFT code, r²SCAN relaxation (6 atoms, 375 k-points, 5 steps): 15 s on 4 vCPUs (AMD EPYC).", "Our DFT code, r²SCAN relaxation (6 atoms, 847 k-points, 5 steps): 9 s on 16 vCPUs (AMD EPYC).", "Our DFT code, r²SCAN single point with band energies (6 atoms, 450 k-points, bands at 202 k-points): 23 s on 4 vCPUs (AMD EPYC).", "Our DFT code, r²SCAN single point with density of states (6 atoms, 196 k-points, 1,568-point k-mesh for the density of states): 13 s on 4 vCPUs (AMD EPYC).", "Our DFT code, r²SCAN+SOC single point with density of states (6 atoms, 196 k-points, 1,568-point k-mesh for the density of states): 14 s on 16 vCPUs (AMD EPYC).", "Together these used 23 vCPU-minutes."]}}